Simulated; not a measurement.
{"formula": "BaLa2In2Se7", "space_group": "Pbam", "property": "relaxed structure and ground state", "method": {"name": "SCAN", "program": "VASP 6.6.1", "in_general": "The crystal is relaxed with density functional theory in VASP, a plane-wave PAW code, using SCAN, a meta-GGA functional, with spin. DFT starts from a learned potential's guess (PET-MAD or PET-OMat) where that lies near the starting structure, and from the starting structure too where the guess goes far. A few collinear magnetic orders are tried wherever a moment survives, and the relaxation keeps the starting symmetry unless such an order lowers it. All this is at 0 K, for perfectly ordered crystals, without zero-point energy, spin–orbit coupling, a Hubbard U or long-range dispersion forces. VASP gives the energies, forces and stresses, and our own optimiser moves the atoms and the cell, with the stress corrected for the finite cutoff."}, "structure": {"cell": {"a": 12.217, "b": 13.032, "c": 4.215}, "sites": [["Ba", "2a", 0, 0, 0], ["La", "4g", 0.1176, 0.3571, 0], ["In", "4h", 0.214, 0.6213, 0.5], ["Se", "2d", 0, 0.5, 0.5], ["Se", "4g", 0.1412, 0.7163, 0], ["Se", "4h", 0.0804, 0.1947, 0.5], ["Se", "4h", 0.212, 0.9356, 0.5]], "relaxed_in": "SCAN", "starting_structure": "a calculated one from the Open Quantum Materials Database", "before_relaxation": {"space_group": "Pbam", "cell": {"a": 12.231, "b": 13.044, "c": 4.237}, "sites": [["Ba", "2a", 0, 0, 0], ["La", "4g", 0.117, 0.3579, 0], ["In", "4h", 0.215, 0.6214, 0.5], ["Se", "2d", 0, 0.5, 0.5], ["Se", "4g", 0.1415, 0.7184, 0], ["Se", "4h", 0.0779, 0.1959, 0.5], ["Se", "4h", 0.2113, 0.9338, 0.5]]}}, "values": {"volume_Å3_per_atom": 27.96, "density_g_per_cm3": 5.93, "formation_energy_eV_per_atom": -1.664, "band_gap_eV": 1.16, "least_direct_gap_eV": 1.16, "magnetic_order": "none"}, "notes_on_the_results": {"notes": ["Relaxed BaLa₂In₂Se₇: space group Pbam, 24 atoms in the primitive cell, 27.96 Å³ per atom, 5.93 g/cm³", "Neighbours: Ba has 10 Se (8 at 3.44 and 2 at 4.08 Å). La has 8 Se at 3.02 to 3.47 Å. In has 5 Se (4 at 2.58 to 2.69 and 1 at 3.06 Å). Se1 has 2 In at 3.06 Å and 4 La at 3.16 Å. Se2 has 2 In at 2.60 Å (108° apart), 2 La at 3.30 and 3.47 Å and 1 Ba at 4.08 Å. Se3 and Se4 have 1 In at 2.58 to 2.69 Å, 2 La at 3.02 to 3.13 Å and 2 Ba at 3.44 Å.", "Formation energy: −1.664 eV per atom, from bcc Ba (space group Im-3m), double hcp La (space group P6_3/mmc), tetragonal In (space group I4/mmm) and trigonal Se (space group P3_121).", "Magnetism: no moments survive from a start with parallel spins.", "Band gap (SCAN): 1.16 eV, direct, at Γ."]}, "run_times": {"this_calculation": ["The learned potential PET-MAD, first guess at the structure, which DFT may not use (24 atoms): 11 s on 4 vCPUs (AMD EPYC).", "VASP, SCAN single point (24 atoms, 8 k-points, spin-polarised, light settings): 30 min on 4 vCPUs (AMD EPYC).", "VASP, SCAN single point (24 atoms, 32 k-points): 16 min on 16 vCPUs (AMD EPYC).", "The learned potential PET-OMat, finite-difference Hessian to precondition DFT's relaxation (24 atoms): 14 s on 4 vCPUs (AMD EPYC).", "VASP, SCAN relaxation (24 atoms, 8 k-points, 5 steps): 19 min on 16 vCPUs (Intel Xeon).", "VASP, SCAN single point with band energies (24 atoms, 20 k-points, bands at 58 k-points): 42 min on 16 vCPUs (AMD EPYC).", "Together these used 23 vCPU-hours."]}}